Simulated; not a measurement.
{"formula": "Ti4NbRh5", "space_group": "P4/mmm", "property": "Bader charges", "method": {"name": "r²SCAN, with Bader's analysis of the density", "program": "our DFT code", "known_error": "In our tests on over 100 crystals, our DFT code's and VASP's mean charges of an element differed by 0.01 e in the median, and by about 0.3 e at most, in perchlorates, where our DFT code's match a calculation with all the electrons."}, "notes": ["Sites are numbered by element in the order of the structure's list, and are given only where an element's atoms differ by 0.05 e or more.", "A Bader charge is not an oxidation state: in a salt it's usually smaller, and in an alloy it also counts how the atoms share the space.", "Our own script averages the atoms' charges, and gives any maximum of the density on a bond between two like atoms of a non-metal or metalloid to those atoms.", "Electrons between the atoms, as in an electride, count as an atom's unless the density has a maximum there."], "caution": "The crystal's structure or ground state is in some doubt; see the notes after the results.", "values": {"mean_charges_e": {"Ti": 1.44, "Nb": 1.0, "Rh": -1.35}, "charges_of_unlike_sites_e": {"Ti1": 1.48, "Ti2": 1.4, "Rh1": -1.4, "Rh2": -1.26, "Rh3": -1.41}, "mean_basin_volumes_Å3": {"Ti": 9.4, "Nb": 14.8, "Rh": 19.4}}, "structure": {"cell": {"a": 2.936, "c": 17.322}, "sites": [["Ti", "2g", 0, 0, 0.2045], ["Ti", "2g", 0, 0, 0.4009], ["Nb", "1a", 0, 0, 0], ["Rh", "1d", 0.5, 0.5, 0.5], ["Rh", "2h", 0.5, 0.5, 0.1145], ["Rh", "2h", 0.5, 0.5, 0.2981]], "relaxed_in": "r²SCAN", "starting_structure": "a calculated one from the Alexandria database"}, "ground_state": {"method": "r²SCAN", "program": "our DFT code", "energy_above_hull_meV_per_atom": 37, "magnetic_order": "antiferromagnetic"}, "notes_on_the_results": {"notes": ["The remaining notes are on the crystal's structure and ground state.", "Only some starts reach its moments, and DFT often gives such a metal moments that the real one lacks, so this one's may not be real."]}, "run_times": {"this_property": ["Our DFT code, r²SCAN single point with Bader charges (20 atoms, 288 k-points, spin-polarised): 92 s on 16 vCPUs (AMD EPYC)."]}}